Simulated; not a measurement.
{"formula": "Ca2NiRuGe2", "space_group": "P-4m2", "property": "Bader charges", "method": {"name": "r²SCAN, with Bader's analysis of the density", "program": "our DFT code", "known_error": "In our tests on over 100 crystals, our DFT code's and VASP's mean charges of an element differed by 0.01 e in the median, and by about 0.3 e at most, in perchlorates, where our DFT code's match a calculation with all the electrons."}, "notes": ["A Bader charge is not an oxidation state: in a salt it's usually smaller, and in an alloy it also counts how the atoms share the space.", "Our own script averages the atoms' charges, and gives any maximum of the density on a bond between two like atoms of a non-metal or metalloid to those atoms.", "Electrons between the atoms, as in an electride, count as an atom's unless the density has a maximum there."], "values": {"mean_charges_e": {"Ca": 1.32, "Ni": -0.29, "Ru": -0.66, "Ge": -0.84}, "mean_basin_volumes_Å3": {"Ca": 14.9, "Ni": 14.4, "Ru": 19.4, "Ge": 26.9}}, "structure": {"cell": {"a": 4.112, "c": 6.935}, "sites": [["Ca", "2g", 0, 0.5, 0.3238], ["Ni", "1a", 0, 0, 0], ["Ru", "1b", 0.5, 0.5, 0], ["Ge", "2g", 0, 0.5, 0.8055]], "relaxed_in": "r²SCAN", "starting_structure": "a calculated one from the Open Quantum Materials Database"}, "ground_state": {"method": "r²SCAN", "program": "our DFT code", "energy_above_hull_meV_per_atom": 27, "magnetic_order": "none"}, "run_times": {"this_property": ["Our DFT code, r²SCAN single point with Bader charges (6 atoms, 720 k-points): 31 s on 4 vCPUs (AMD EPYC)."]}}